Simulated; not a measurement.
{"formula": "La3AuSiS7", "space_group": "P6_3", "property": "electronic permittivity and Born charges", "method": {"name": "HSE06 perturbation theory, with the ions held, on the structure from r²SCAN", "program": "dft", "known_error": "In our tests of HSE06 on 19 crystals without moments, the electronic permittivity was typically 2% from the measured one, and at worst 35% too low."}, "notes": ["The indices and the reflectance, at normal incidence, hold well below the gap and above the vibrations, and the polarisability is by Clausius and Mossotti's relation. A single permittivity is a mean over directions, and the single index and the reflectance follow from the mean electronic permittivity. The principal indices are listed lowest first, and the birefringence is their spread.", "Tensors have x along a and y in the plane of a and b, and a Born tensor is that of the atom at its site's listed position, with a row for each direction of the field. An element's sites are numbered in the structure's order.", "The structure's stability wasn't tested in HSE06.", "The values leave out spin–orbit coupling.", "The remaining notes are on the crystal's structure and ground state.", "The gap in r²SCAN is typically 20 to 30% too narrow, by our tests.", "With spin–orbit coupling a gap in r²SCAN is usually too narrow, so it needn't be nearer the real one than the gap without."], "values": {"electronic_permittivity": 6.4, "refractive_index": 2.53, "principal_refractive_indices": [2.514, 2.537, 2.537], "birefringence": 0.023, "reflectance_below_the_gap": 0.188, "electronic_polarisability_Å3_per_formula_unit": 42.6, "electronic_permittivity_tensor": [[6.44, 0, 0], [0, 6.44, 0], [0, 0, 6.32]], "born_charges_e": [{"site": "La", "mean": 4.14, "tensor": [[3.42, -0.21, 0.37], [-0.15, 4.98, 0.59], [0.26, 0.16, 4.02]]}, {"site": "Au", "mean": 0.41, "tensor": [[0.4, 0, 0], [0, 0.4, 0], [0, 0, 0.42]]}, {"site": "Si", "mean": 2.93, "tensor": [[2.73, 0.2, 0], [-0.2, 2.73, 0], [0, 0, 3.32]]}, {"site": "S1", "mean": -2.16, "tensor": [[-1.87, -0.01, 0], [0.01, -1.87, 0], [0, 0, -2.75]]}, {"site": "S2", "mean": -2.32, "tensor": [[-2.63, -0.17, 0.06], [-0.25, -1.7, -0.11], [-0.05, -0.12, -2.65]]}, {"site": "S3", "mean": -2.21, "tensor": [[-2.62, 0.17, -0.01], [0.31, -2.29, -0.28], [0.09, -0.2, -1.71]]}]}, "structure": {"cell": {"a": 10.446, "c": 5.874}, "sites": [["La", "6c", 0.1219, 0.3585, 0], ["Au", "2a", 0, 0, 0.0223], ["Si", "2b", "1/3", "2/3", 0.4115], ["S", "2b", "1/3", "2/3", 0.7702], ["S", "6c", 0.0879, 0.2636, 0.512], ["S", "6c", 0.1183, 0.5915, 0.2712]], "relaxed_in": "r²SCAN", "starting_structure": "a guess, made by putting other elements into another crystal's structure, and relaxing or resizing it with learned potentials"}, "ground_state": {"method": "r²SCAN", "program": "dft", "energy_above_hull_meV_per_atom": 0, "magnetic_order": "none"}, "run_times": {"this_property": ["HSE06 single point (24 atoms, 12 k-points): 29 s on 16 vCPUs (AMD EPYC).", "HSE06 DFPT permittivity and Born charges with their ground state (24 atoms, 12 k-points, further k-points of its own for the field's response): 2.0 min on 32 vCPUs (AMD EPYC).", "Together these used 71 vCPU-minutes."]}}